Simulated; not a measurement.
{"formula": "Tm6UO12", "space_group": "R-3", "property": "point defect", "of": {"defect": "Tm on U's site"}, "method": {"name": "HSE06 supercell at one k-point, with the atoms held where r²SCAN left them after a search in PBEsol, and corrected for its size, with the 4f electrons of Tm held in the core, as many as Tm³⁺ has", "program": "VASP 6.6.1, with our DFT code for the band gap and the permittivities, and pydefect 0.10.1 for the correction", "known_error": "This sort of defect wasn't checked systematically, but donors' levels deeper than 0.1 eV were 0.3 eV from measured ones on average, and anion vacancies' 0.5 eV; any level at which the 4f shell of Tm gains or loses an electron is missing, and so is any charge that needs one; it binds localised holes less deeply than our study in r²SCAN, by up to 2 eV in the widest gaps."}, "notes": ["Charges from +1 to −3 were calculated, in a supercell of 76 atoms whose images lie 9.8 Å apart. There, at one mean-value k-point, away from Γ, VASP relaxed 14 defect structures with PBEsol, and then, with r²SCAN, the best at each charge that the defect held. A relaxation stops, often at its first step in the second functional, once it is predicted to gain under 4 meV more in the first or 8 meV in the second, and that gain is counted. One that runs out of steps may have up to 50 meV left. The size correction (after Kumagai and Oba) uses a static permittivity of 13.9 to 15.1 by axis.", "This Tm has no valence electron left to give once the defect's charge is −3, so at −1 the further holes are on the host's atoms. Only the nearest neighbours are listed, so longer bonds may be left out.", "The remaining notes are on the crystal's structure and ground state.", "Tm is calculated as trivalent, with its 4f electrons held in the core, so their moment and levels are left out. Its PAW file is pslibrary's, regenerated with an added f projector that was set by agreement with VASP.", "Tm's empty 4f level may really lie below the conduction band, and narrow the gap.", "Where empty 5f levels set the gap, that in r²SCAN can be far narrower than a hybrid functional's, and we haven't tested it against measurement.", "With spin–orbit coupling a gap in r²SCAN is usually too narrow, so it needn't be nearer the real one than the gap without.", "The ground state's values with spin–orbit coupling are our DFT code's without it, plus the changes that VASP finds in r²SCAN, since our DFT code can't add it with our PAW files that hold 4f electrons in the core."], "caution": "Some of these results are doubtful; see the notes after them.", "structure": {"cell": {"a": 9.787, "c": 9.18}, "sites": [["Tm", "18f", 0.0356, 0.2499, 0.6403], ["U", "3a", 0, 0, 0], ["O", "18f", 0.029, 0.2187, 0.3964], ["O", "18f", 0.0331, 0.1976, 0.8851]], "relaxed_in": "r²SCAN", "starting_structure": "a calculated one from the Open Quantum Materials Database"}, "values": {"host_band_gap_eV": 3.72, "stable_charges": [0, -1, -3], "further_charges_may_be_stable": true, "transition_levels": [{"charges": "0/-1", "above_valence_band_eV": null, "below_conduction_band_eV": null}, {"charges": "-1/-3", "above_valence_band_eV": 1.37, "below_conduction_band_eV": 2.35}]}, "ground_state": {"method": "r²SCAN", "program": "our DFT code", "energy_above_hull_meV_per_atom": 0, "magnetic_order_without_4f_moments": "none"}, "notes_on_the_results": {"notes": ["VASP then ran HSE06 on three of the defect's structures and on the perfect cell, with the atoms held. Those are the states that were stable in r²SCAN or might become so, and the hybrid hasn't tested any other charge. The valence-band top is the perfect cell's highest level, moved by r²SCAN's step from its k-point to the true top, and the gap of 3.7 eV is HSE06's by our DFT code. These values leave out spin–orbit coupling, which narrows the ground state's gap by 0.18 eV. The 4f electrons of Tm are held in the core, so any band edge, level or trapping that they would bring is left out.", "As the Fermi level rises through the gap, the defect's charge goes from 0 to −1, then −3. (0/−1) isn't settled: at a charge of 0, its hole might trap itself in so polar a crystal, and no distortion that would trap it was calculated. (−1/−3) lies 1.37 eV above the valence-band top and 2.35 eV below the conduction-band bottom. It takes more than one electron at once, but there the charge −2 lies 0.05 eV higher, so near that a negative U isn't shown. It isn't known whether the defect can turn positive.", "Counting from the valence-band top, the study from r²SCAN's energies, in the same gap, has (0/−1) not settled; (−1/−2) unsettled at 0.91 eV; (−2/−3) at 1.54 eV. That study's energy at a charge of −2 isn't plain r²SCAN's, whose self-interaction tends to spread a carrier. The trapped hole's energy is taken from its orbital, as calculated in the same structure without that carrier.", "At a charge of −3, it has 6 O at 2.21 Å, where U had 6 O at 2.08 Å. At a charge of −1, it has 6 O at 2.08 to 2.25 Å, where U had 6 O at 2.08 Å, and lies 0.3 Å off the site, and two O have formed a bond of 1.54 Å.", "With self-interaction taken out, the study in r²SCAN traps a hole 1.54 eV from the valence-band top, at a charge of −2. Methods can differ by half an eV or more on such a carrier, even on one structure.", "Much of the conduction-band bottom lies on U, whose 5f levels r²SCAN misplaces, so the defect's levels are less sure than usual.", "HSE06 often makes so wide a gap too narrow, by a few tenths of an eV or, in the widest, by over 2 eV, so levels may lie further from one edge or both than is given, and one just inside the true gap may be missed.", "The remaining notes are on the crystal's structure and ground state.", "The ground state's band edges weren't searched for again with spin–orbit coupling, so its gap with that may be too wide."]}, "run_times": {"this_property": ["Our DFT code, r²SCAN single point (19 atoms, 54 k-points): 11 s on 4 vCPUs (AMD EPYC).", "Our DFT code, HSE06 single point with band energies (19 atoms, 54 k-points, bands at 1 k-point): 93 s on 16 vCPUs (AMD EPYC).", "Our DFT code, r²SCAN single point with band energies (19 atoms, 100 k-points, bands at 4 k-points): 16 s on 4 vCPUs (AMD EPYC).", "Our DFT code, r²SCAN DFPT Γ-point phonons, permittivity and Born charges with their ground state (19 atoms, 81 k-points, 200-point k-mesh for the field's response in a reduced basis): 10 min on 16 vCPUs (AMD EPYC).", "pydefect, finite-size charge corrections, 22 runs: 2 to 4 s each on 4 vCPUs, summing to 54 s.", "Its runs, timed or not, include those on the perfect crystal, and the semilocal search for the defect's structures."]}}